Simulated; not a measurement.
{"formula": "Zn2TiO4", "space_group": "P4_322", "property": "Seebeck coefficient against doping and temperature", "of": {"carriers": "electrons"}, "method": {"name": "Boltzmann equation at a constant relaxation time, on r²SCAN's bands with spin–orbit coupling", "program": "The DFT code and BoltzTraP2 26.3.1", "known_error": "In our only tests with gaps over 1 eV in r²SCAN, on three oxides and TiCoSb, whose gaps reach 2.2 eV, it fell short of all 14 measured coefficients, typically by a third. Our checks add no k-points between the lines that a note describes, so a value can occasionally be off by several times what they show, above all where many bands cross near an edge, as in a supercell."}, "notes": ["Each mass is that of one parabolic band with as many electrons and the same conductivity or Seebeck coefficient.", "The values without an axis are for grains of all orientations side by side.", "While one sign of carrier conducts, the coefficient depends on how the relaxation time changes with energy, and not on its length. The second set of values has scattering in proportion to the density of states, which in doped crystals missed measurements by more, nearly always falling short, and sometimes had the wrong sign.", "The highest power factor is sought among the dopings of 10¹⁷ to 10²¹ per cm³ that give the coefficient the carriers' own sign, and leave the Fermi level within 0.5 eV of the gap.", "Doping only moves the Fermi level in the static crystal's bands, which is crude at 10²¹ per cm³. Phonon drag and polarons are left out, and whether the crystal can be so doped or so heated isn't calculated.", "The remaining notes are on the crystal's structure and ground state.", "The gap in r²SCAN is typically 20 to 30% too narrow, by our tests."], "values": {"net_doping_per_cm3": [1e+18, 1e+19, 1e+20, 1e+21], "seebeck_coefficient_microvolt_per_K": {"300 K": [-575, -378, -191, -60], "600 K": [-670, -472, -278, -109], "900 K": [-723, -525, -328, -144]}, "seebeck_coefficient_with_scattering_by_density_of_states_microvolt_per_K": {"300 K": [-519, -323, -138, -14], "600 K": [-607, -409, -214, -48], "900 K": [-660, -462, -265, -83]}, "seebeck_coefficient_by_axis_microvolt_per_K": {"a": {"300 K": [-575, -378, -190, -55], "600 K": [-665, -467, -272, -98], "900 K": [-714, -516, -319, -132]}, "c": {"300 K": [-575, -378, -191, -67], "600 K": [-677, -479, -286, -122], "900 K": [-734, -536, -339, -156]}}, "conductivity_over_relaxation_time_1e18_per_ohm_m_s": {"300 K": [0.014, 0.14, 1.3, 9.9], "600 K": [0.011, 0.11, 1.1, 8.5], "900 K": [0.0087, 0.087, 0.85, 7.0]}, "conductivity_over_relaxation_time_by_axis_1e18_per_ohm_m_s": {"a": {"300 K": [0.012, 0.11, 1.1, 8.2], "600 K": [0.0092, 0.092, 0.89, 6.7], "900 K": [0.0069, 0.069, 0.67, 5.3]}, "c": {"300 K": [0.018, 0.18, 1.7, 14], "600 K": [0.015, 0.15, 1.5, 12], "900 K": [0.012, 0.12, 1.2, 10]}}, "fermi_level_above_the_conduction_band_bottom_eV": {"300 K": [-0.11, -0.05, 0.02, 0.16], "600 K": [-0.28, -0.16, -0.04, 0.13], "900 K": [-0.48, -0.3, -0.12, 0.09]}, "conductivity_mass_in_electron_masses": {"300 K": [2.0, 2.1, 2.1, 2.8], "600 K": [2.5, 2.5, 2.6, 3.3], "900 K": [3.2, 3.2, 3.3, 4.0]}, "seebeck_mass_in_electron_masses": {"300 K": [1.9, 1.9, 1.9, 2.0], "600 K": [2.0, 2.0, 2.0, 2.0], "900 K": [2.0, 2.0, 2.0, 1.9]}, "highest_power_factor_over_relaxation_time_1e10_W_per_m_K2_s": {"300 K": 5.1, "600 K": 12, "900 K": 15}, "doping_at_that_power_factor_per_cm3": {"300 K": 2e+20, "600 K": 4e+20, "900 K": 7e+20}, "seebeck_coefficient_at_that_power_factor_microvolt_per_K": {"300 K": -140, "600 K": -162, "900 K": -176}, "gap_of_these_bands_eV": 2.78}, "structure": {"cell": {"a": 5.999, "c": 8.38}, "sites": [["Zn", "4a", 0, 0.2432, 0], ["Zn", "4c", 0.2534, 0.2534, 0.625], ["Ti", "4b", 0.5, 0.2376, 0], ["O", "8d", 0.0244, 0.2646, 0.2503], ["O", "8d", 0.265, 0.4844, 0.0168]], "relaxed_in": "r²SCAN", "starting_structure": "a measured one from the Crystallography Open Database"}, "ground_state": {"method": "r²SCAN", "program": "dft", "energy_above_hull_meV_per_atom": 13, "magnetic_order": "none"}, "notes_on_the_results": {"notes": ["The bands have a gap of 2.78 eV, against a gap of 2.79 eV without spin–orbit coupling.", "Within 0.3 eV of their bottom, the conduction bands have minima at Γ (one valley) and at Z (one valley, with one spin, 0.24 eV higher). Valleys with a barrier of under 15 meV between them count as one. Where the coupling parts the spins, a valley that is named for a point may lie beside it. Where two bands cross, the interpolation can make the crossing look like a valley.", "The sums count the calculated bands' states within 1.2 eV of the band edges, with BoltzTraP2's limit on the Fermi function's argument (fd._FD_XMAX) set to 60. For the second set, our script finds the mean squared velocity at each energy in bins of 0.005 meV, on up to eight randomly shifted k-meshes.", "BoltzTraP2 interpolated the bands from 146 k-points that symmetry leaves distinct, and misses further points near the edges by about 2 meV. The crystal's lattice planes lie up to 8.4 Å apart, so each k-point near a band edge was put on a line of 12 across the zone, at right angles to those planes. As a check, the sums were repeated with lines of half as many, and with a Fourier series that is smoother from one line to the next, each time with other random shifts. That changes the given tables of Seebeck coefficients and conductivities by 2% or less, with a coefficient's size taken as at least 86 μV/K and at most 500."]}, "run_times": {"this_property": ["r²SCAN+SOC single point with band energies, 4 runs (28 atoms, 36 k-points): from 24 s (bands at 3 k-points) to 3.7 min (bands at 97 k-points) on 16 vCPUs, summing to 5.8 min.", "BoltzTraP2, band interpolation and Boltzmann transport, 3 runs (28 atoms, 50 bands): from 55 s (85 irreducible k-points) to 70 s (146 irreducible k-points) on 4 vCPUs (AMD EPYC), summing to 3.1 min.", "BoltzTraP2, band interpolation and search for valleys (28 atoms, 50 bands, 55 irreducible k-points): 3 s on 4 vCPUs (AMD EPYC).", "Together these used 1.8 vCPU-hours."]}}